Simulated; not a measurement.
{"film": "Ir", "face": "Ir(211)", "precursor": "Ir(C2H4)2Cp", "co_reactants": ["CH3OH"], "abbreviations": {"CpH": "cyclopentadiene, C5H6", "Cp": "cyclopentadienyl, C5H5"}, "about": "A calculated cycle of thermal atomic layer deposition (ALD), in growth on one face of the film itself, so it says nothing of nucleation on another material. Its values are calculated, and use a measurement only where they say so. The precursor and the process may never have been tried, and volatility wasn't calculated. * marks an adsorbed species, (g) a gas and (s) a solid. Formulas show which atoms are joined, and no multiple bonds.", "caveat": "In rev-vdW-DF2's tests of this slab with Cl, CO and an adatom, a finer k-mesh than the energies' moved an energy of adsorption by up to 0.008 eV (0.4%), a wider cell (where the site was the same) by 0.009 eV (0.5%), and more held layers by 0.02 eV (1.2%), where the percentages are of those energies' mean size.", "series": ["Thermal ALD on Ir(211) with CH3OH, in which the metal's precursor changes", "Thermal ALD on Ir(211) from Ir(C2H4)2Cp, in which the co-reactant changes", "Thermal ALD from Ir(C2H4)2Cp and CH3OH, in which the film or its face changes"], "conditions": "Ir(C2H4)2Cp at 10 Pa for 2 s, then CH3OH at 100 Pa for 10 s, each followed by 5 s in vacuum.", "method": {"slab": "The slab was cut from the crystal at rev-vdW-DF2's lattice (a = 3.859 Å), and is 8.5 Å thick, with its lowest 50% of atoms held. It has (111) terraces three atoms wide, between (100) steps.", "dft": "Plane-wave PAW DFT in our DFT code. Each adsorbed fragment and each step was calculated alone on a slab about 11 to 14 Å wide. Learned potentials proposed poses and paths, and rev-vdW-DF2 gave the structures and the adsorbates' harmonic vibrations. r²SCAN+rVV10, optB88-vdW and RPBE are single points on those. optB88-vdW is close kin to rev-vdW-DF2, so their agreement shows little. RPBE has no dispersion, and can leave a molecule unbound on those structures, which acts as a false barrier to its landing, so its kinetics means little for bulky precursors.", "network": "The steps were listed by rule: the loss of each ligand, the scissions of small fragments, chosen transfers of H and of ligands, and the ways to volatile products. A step outside that list may be faster. A metal complex or silane that any of our cycles doses is taken only in the pose in which it lands, even where a step makes it on the face. Some have a form that is lower by 0.2 to about 2 eV, so such a step can be far too slow. A larger ligand breaks down only by the one or two routes that a rough search with the learned potential PET-MAD found easiest, and takes H in one order. That choice matters: for one Ru precursor, adding other cycles' carbon fragments cut the growth 7 to 600 times, and the precursor's own deposition thousands of times.", "rates": "Harmonic transition-state theory, on the adsorbates' own modes less a saddle's lowest, with those under 50 cm⁻¹ raised to that, and ideal gases with their full entropy. There's no tunnelling, and equivalent paths count once. Diffusion and a molecule's landing in its adsorbed state are assumed to have no barrier. An atom joins or leaves a solid, with no barrier, as a bare adatom. On a flat face a lone one usually lies well above the solid, so the last ligand may leave more easily at a real step or island. A metal atom can also do so with one of the face's O, as at a kink, and in a further run with one halogen. Either can give etching, which may or may not be real. Where DFT's layers of a compound film's own elements, or of Al or Zn, gather into islands, atoms also pass straight between those and the solids, which can speed etching as well as growth, though a step's values are a lone adatom's. Other atoms first have to leave theirs.", "simulation": "Our own mean-field rate equations, with 15 sites a nm² and nothing fitted to measurements, ran from the clean face for up to 100 cycles. Residues can go on building up for thousands, so even a growth that isn't marked as still changing may later fall, or stop. By-products never return, one with a metal, Si or B but no C or H leaves no faster than its vapour pressure in that functional allows (where it isn't also a reactant, and the calculated solids and 100 Pa of O2 can make it up; RPBE's is often many powers of ten above the others', and can give false etching), and the face keeps its structure. In a cycle, residues stay on top and block the face, and a solid that their chemical potentials favour is only noted. The precursor was also run by itself, on the steps that all its cycles on this face share, and once more with its metal's carbides, nitrides, oxides and phosphides free to grow and one atomic layer of the film within reach. Any carbon of its own can also become graphite, with no barrier, in a third such run, and in no other. In those three its own O, and its N except on a nitride, are crowded as its other fragments are. No other solid has a surface of its own, so the model can miss the growth of an oxide that ends a real window. The cycles ended sooner only where they repeated exactly, or were very slow to integrate. Any others are marked as still changing if their deposit varied by over 5% plus 0.005 atoms a nm² in the last 30, unless they swing. A swing's mean can depend on the time steps. Bare foreign adatoms that are under 1e-20 a site name no solid, unless the face also holds islands of them, or bare carbon chains.", "crowding": "A fragment's binding weakens as in DFT's layers of it, or of one with the same two or more atoms other than H, and steeply beyond the densest, which a small cell can make too sharp for a large ligand. Any other, and NH3, is raised by the layer's spreading pressure times its van der Waals footprint, and if it's volatile by at most its binding. Any attraction in DFT's layers is left out, unless single atoms gather into islands. A gas with a calculated vapour pressure counts as volatile above 1e-4 Pa, a sharp switch that can itself start or stop the growth. Only this cycle's own layers lend their curves, so another cycle on this face may crowd the same fragment differently. A molecule that may lie on top of the layer takes almost no room, so one that evaporates slowly can pile up past a layer. A metal complex's saddle is raised as its reactants are, and any other by the mean of its two sides. There are no hydrogen bonds between unlike species, so NH3 and H2O are hindered too much. In 5678 of our rev-vdW-DF2 calculations of a fragment or a saddle in a layer of another, made after this rule was chosen, the mean rise was 0.52 eV, and 0.80 eV by this rule, whose mean error was 0.50 eV (77% of the rises' mean size). 40% of those layers were of O, CO, Cl or F, and 75% on pure metals. A full layer can jam, since a step's products need their whole size in it, which can give a false lack of growth. Growth can be very sensitive to those sizes: making one residue 7% smaller cut one cycle's a hundredfold, and giving fragments that differ only in H their own sizes, in place of one, moved some onsets by over 200 K, in several functionals alike. The model also assumes that H crowds only H, that bare metal atoms crowd only each other, that a co-reactant's own O, N, halogen, Si, B, Al or Zn species crowd only each other (but for O beside a halide or oxide precursor), and that all the rest crowd each other. In DFT's layers those groups do crowd each other. The assumption stands in for a real layer's defects and for reactions on top of it, so the groups' amounts can add up to more than a real face holds. One further run has a single group. Where a layer was calculated in two cells, and its lone fragment binds more strongly in the wider one than in the narrower, that gain is left out, as is any smaller repulsion."}, "checks_against_measurements": ["This model missed our pass mark against published processes (70% of each outcome right, and temperatures within 50 K, better than guessing their median and 75% in order). So did an earlier version, whose cases guided its changes. It ran at its own doses, on flat faces, and is fitted to no case, but wasn't built blind to any. Growth counted, self-limited or not, at any temperature that the paper tried, unless one foreign solid stayed favoured. The figures are rev-vdW-DF2's. Its new cases are too few for a pass. Of 6 processes that grew the metal, it grew it in 3, but all of those are just old cases with one more dose. In 6 that grew an oxide or a nitride, it grew no metal, but nothing else either. For 7 precursors, its temperatures of decomposition were a mean 219 K from the published ones (42% of the absolute temperature; +162 K with its sign), or 120 K (23%; +40 K) if their carbon can become graphite, against 85 K for guessing their median. Many of the published ones are only upper bounds, and one is disputed. On the old cases, which are no test of the changes, it grew the metal in 19 of the 24 that did (RPBE in 4, and rev-vdW-DF2 in 2 if every adsorbate crowds every other), and wrongly in 3 of the 11 that didn't. It was off by 78 K (16%; +58 K) in 18 lowest reported temperatures of growth, against 47 K for guessing, and by 267 K (50%; +255 K) in 8 of decomposition, or 126 K (24%; +37 K) with graphite, against 86 K. Temperatures outside 50 to 650 °C count as those ends, and without graphite 9 of the 15 precursors didn't decompose below 650 °C. Most of the processes that grew the metal burn the ligands of Ru, Rh or Ir, and none confirms the model's growth from a chloride, or of a silicide or an aluminide.", "Against the tabulated enthalpies of 26 whole reactions of 12 precursors (halides, carbonyls and RuO₄), for each molecule of precursor, the mean absolute error was 1.57 eV (47% of the mean size) in rev-vdW-DF2, 1.59 (47%) in r²SCAN+rVV10, 1.94 (57%) in optB88-vdW and 1.76 (52%) in RPBE. Every one was too far uphill in every method, so the methods' spread doesn't show this error. VASP repeated three of them in all but RPBE, and was a further 0.05 to 0.36 eV uphill (2% to 13% of the error). In rev-vdW-DF2, 93 differences between them of over 0.3 eV (5.1 on average) were 15% off, and 95% had the right sign. So rev-vdW-DF2 missed our pass mark (0.5 eV and 15%). For 3 that burn two precursors' ligands, the mean absolute error was 5.53 eV (8.9% of the mean size) in rev-vdW-DF2, 4.46 (7.1%) in r²SCAN+rVV10, 5.67 (9.1%) in optB88-vdW and 4.88 (7.8%) in RPBE. So rev-vdW-DF2 missed our pass mark (the same).", "Against 15 barriers of small molecules on Ru, Rh, Ir and NiAl, derived from measurements (three are those of functionals that match molecular beams, one of them RPBE), the mean absolute error was 0.41 eV (46% of the mean size) in rev-vdW-DF2, 0.50 (55%) in r²SCAN+rVV10, 0.35 (39%) in optB88-vdW and 0.16 (18%) in RPBE. On average rev-vdW-DF2 put the 7 from the gas 0.56 eV (77%) too low, the 5 splittings on the surface 0.29 eV (31%) too low and the 3 recombinations 0.28 eV (22%) too high. In rev-vdW-DF2, 29 differences between them of over 0.2 eV (0.87 on average) were 58% off, and 86% had the right sign. So rev-vdW-DF2 missed our pass mark (0.2 eV and 25%, with differences under 50% off and 85% right in sign). RPBE met it. Trends between faces are barely tested. No measured case had a halogen, a precursor or a large ligand, or was on Mo or a silicide.", "Against 9 binding energies of H, O and small molecules on Ru, Rh and Ir, derived from measurements, the mean absolute error was 0.33 eV (29% of the mean size) in rev-vdW-DF2, 0.49 (43%) in r²SCAN+rVV10, 0.33 (29%) in optB88-vdW and 0.29 (25%) in RPBE. In rev-vdW-DF2, all of them were too strong. RPBE's error is mostly that of NH₃ and two alkanes, which it binds too weakly or not at all. In rev-vdW-DF2, 7 differences between them of over 0.2 eV (0.61 on average) were 25% off, and 100% had the right sign. So rev-vdW-DF2 missed our pass mark (0.2 eV and 25%, with differences under 50% off and 85% right in sign). Trends between faces are barely tested. No measured case had a halogen, a precursor or a large ligand, or was on Mo or a compound."], "this_network": {"fragments": 66, "steps": {"with a saddle": 88, "with no saddle on their lowest proposed path": 3, "with an estimated top": 2}, "layers": 13}, "how_steps_are_given": "Each functional's list is the reaction energy and the barrier (electronic, in eV), and log10 of the rate constant per second at 200, 300 and 400 °C. All are for the bare face, and count from reactants that lie apart, so crowding changes them. A rate is the constant times each reactant's coverage, and a landing's is for one site at its dose's pressure. The bonds and the prefactor are rev-vdW-DF2's, and the prefactor goes with the electronic barrier at 300 °C. The lists of fastest steps rank only scissions, chosen transfers and desorption, and not additions or most other reverse steps, which may be faster.", "cycle": {"simulation": "rev-vdW-DF2's at 400 °C", "outcome": "no growth of Ir, with solid C favoured", "route": "A closed route for one unit of film, which doesn't run at any useful rate. It's pieced together from the commonest steps in any of that simulation's cycles, with a preference for taking up a co-reactant and for ordinary by-products.", "net": {"reaction": "Ir(C2H4)2Cp(g) + 1/4 CH3OH(g) → Ir(s) + CpH(g) + 2 C2H4(g) + 1/4 CO(g)", "agreement": "The functionals agree on the sign at 300 °C, where they differ by up to 0.48 eV, or 28% of its mean size.", "by_other_methods": {"about": "Enthalpy at 298 K, partly from measurement. The gases and the solid's free atoms are in each method, in Gaussians, with rev-vdW-DF2's vibrations. The atoms condense by their elements' measured enthalpies of sublimation (CRC Handbook, 2000), and a compound forms from its elements in rev-vdW-DF2. It has no spin–orbit coupling, whose lowering of a heavy atom would put deposition further downhill. No rate or simulation uses it. Against the tabulated enthalpies of 12 reductions of gaseous halides and oxides by H₂, the mean absolute error was 0.46 eV (20% of the mean size) in ωB97M-V, 0.55 (23%) in ωB97M(2) and 0.35 (15%) in CCSD(T). So ωB97M-V missed our pass mark (0.5 eV and 15%). On the 26 reactions by which the slabs' methods were checked, the mean absolute error was 0.72 eV (21% of the mean size) in ωB97M-V, 0.85 (25%) in ωB97M(2) and 0.32 (9.4%) in CCSD(T). On the 3 that burn ligands, the mean absolute error was 1.68 eV (2.7% of the mean size) in ωB97M-V, 1.68 (2.7%) in ωB97M(2) and 0.32 (2.1%) in CCSD(T) (on the 1 that gave a value). No scored case had Rh or Ir.", "enthalpy_at_25_°C_eV": {"CCSD(T)": 0.51, "ωB97M-V": 0.32, "ωB97M(2)": 1.14}}}, "doses": [{"dose": "Ir(C2H4)2Cp", "sum": "Ir(C2H4)2Cp(g) + 1/2 CHCHC* → Ir(s) + CpH(g) + 2 C2H4(g) + 3/4 C2*", "steps": [{"step": "Ir(C2H4)2Cp(g) → Ir(C2H4)2(Cp)*", "rev-vdW-DF2": [-4.92, 0.0, 3.7, 3.6, 3.6], "r²SCAN+rVV10": [-5.62, 0.0, 3.7, 3.6, 3.6], "optB88-vdW": [-4.73, 0.0, 3.7, 3.6, 3.6], "RPBE": [-2.34, 0.0, 3.7, 3.6, 3.6]}, {"step": "Ir(C2H4)2(Cp)* → Ir(C2H4)2* + (Cp)*", "rev-vdW-DF2": [-0.82, 0.01, 12.4, 12.4, 12.4], "r²SCAN+rVV10": [-0.85, 0.01, 12.5, 12.5, 12.5], "optB88-vdW": [-0.8, 0.03, 12.2, 12.2, 12.3], "RPBE": [-1.01, 0.02, 12.4, 12.4, 12.4], "bonds_at_the_saddle": "Ir–C 2.44 Å", "log10_prefactor": 12.5}, {"step": "Ir(C2H4)2* → Ir(C2H4)* + C2H4*", "rev-vdW-DF2": [-0.76, 0.13, 11.2, 11.5, 11.7], "r²SCAN+rVV10": [-0.77, 0.11, 11.4, 11.7, 11.8], "optB88-vdW": [-0.78, 0.15, 11.0, 11.3, 11.5], "RPBE": [-0.96, 0.13, 11.2, 11.5, 11.7], "bonds_at_the_saddle": "Ir–C 2.31 Å", "log10_prefactor": 12.6}, {"step": "Ir(C2H4)* → Ir* + C2H4*", "rev-vdW-DF2": [0.06, 0.67, 5.2, 6.5, 7.3], "r²SCAN+rVV10": [0.06, 0.67, 5.3, 6.5, 7.3], "optB88-vdW": [0.07, 0.67, 5.2, 6.5, 7.3], "RPBE": [0.22, 0.84, 3.5, 5.0, 6.1], "bonds_at_the_saddle": "Ir–C 3.08 Å", "log10_prefactor": 12.4}, {"step": "CHCHC* → CHC* + CH*", "times": "1/2", "rev-vdW-DF2": [-0.16, 1.4, -1.1, 1.4, 3.2], "r²SCAN+rVV10": [-0.22, 1.37, -0.8, 1.6, 3.4], "optB88-vdW": [-0.1, 1.43, -1.5, 1.1, 2.9], "RPBE": [-0.15, 1.45, -1.6, 1.0, 2.8], "bonds_at_the_saddle": "C–C 2.07 Å", "log10_prefactor": 13.7}, {"step": "C2H4* → C2H4(g)", "times": "2", "rev-vdW-DF2": [2.01, 2.01, -4.3, -0.7, 1.8], "r²SCAN+rVV10": [2.26, 2.26, -7.0, -2.9, -0.1], "optB88-vdW": [1.94, 1.94, -3.6, -0.1, 2.3], "RPBE": [1.32, 1.32, 3.0, 5.3, 7.0], "log10_prefactor": 17.0}, {"step": "CHC* → C2* + H*", "times": "1/2", "rev-vdW-DF2": [0.2, 1.07, 3.0, 4.9, 6.1], "r²SCAN+rVV10": [0.09, 1.04, 3.3, 5.1, 6.3], "optB88-vdW": [0.26, 1.13, 2.4, 4.3, 5.7], "RPBE": [0.26, 1.14, 2.4, 4.3, 5.6], "bonds_at_the_saddle": "C–H 1.53 Å", "log10_prefactor": 14.3}, {"step": "CH* → C* + H*", "times": "1/2", "rev-vdW-DF2": [0.05, 0.94, 4.4, 6.0, 7.1], "r²SCAN+rVV10": [-0.08, 0.89, 4.9, 6.4, 7.4], "optB88-vdW": [0.09, 0.99, 3.9, 5.5, 6.7], "RPBE": [0.12, 0.99, 3.9, 5.5, 6.7], "bonds_at_the_saddle": "C–H 1.51 Å", "log10_prefactor": 14.2}, {"step": "(Cp)* + H* → CpH*", "rev-vdW-DF2": [0.3, 1.01, 2.0, 3.9, 5.3], "r²SCAN+rVV10": [0.38, 1.07, 1.4, 3.4, 4.8], "optB88-vdW": [0.21, 1.03, 1.8, 3.7, 5.1], "RPBE": [0.13, 1.02, 1.8, 3.8, 5.1], "bonds_at_the_saddle": "C–H 1.46 Å", "log10_prefactor": 12.8}, {"step": "CpH* → CpH(g)", "rev-vdW-DF2": [3.32, 3.32, -16.3, -10.3, -6.2], "r²SCAN+rVV10": [3.75, 3.75, -21.0, -14.2, -9.4], "optB88-vdW": [3.2, 3.2, -15.1, -9.3, -5.3], "RPBE": [2.1, 2.1, -3.4, 0.4, 3.0], "log10_prefactor": 18.9}, {"step": "2 C* → C2*", "times": "1/4", "rev-vdW-DF2": [-0.08, 1.4, -1.5, 1.1, 2.9], "r²SCAN+rVV10": [0.02, 1.51, -2.7, 0.1, 2.1], "optB88-vdW": [-0.02, 1.4, -1.5, 1.1, 2.9], "RPBE": [0.0, 1.43, -1.9, 0.8, 2.6], "bonds_at_the_saddle": "C–C 2.25 Å", "log10_prefactor": 13.4}, {"step": "Ir* → Ir(s)"}]}, {"dose": "CH3OH", "sum": "1/4 CH3OH(g) + 3/4 C2* → 1/2 CHCHC* + 1/4 CO(g)", "steps": [{"step": "CH3OH(g) → CH3OH*", "times": "1/4", "rev-vdW-DF2": [-0.92, 0.0, 5.2, 5.1, 5.1], "r²SCAN+rVV10": [-1.11, 0.0, 5.2, 5.1, 5.1], "optB88-vdW": [-0.93, 0.0, 5.2, 5.1, 5.1], "RPBE": [-0.27, 0.0, 4.2, 3.9, 3.8]}, {"step": "CH3OH* → CH2OH* + H*", "times": "1/4", "rev-vdW-DF2": [-0.79, 0.46, 8.7, 9.3, 9.8], "r²SCAN+rVV10": [-0.92, 0.39, 9.4, 9.9, 10.3], "optB88-vdW": [-0.69, 0.56, 7.7, 8.5, 9.1], "RPBE": [-0.65, 0.56, 7.6, 8.4, 9.0], "bonds_at_the_saddle": "C–H 1.39 Å", "log10_prefactor": 13.4}, {"step": "CH2OH* → CH2* + OH*", "times": "1/4", "rev-vdW-DF2": [-0.84, 0.53, 8.6, 9.5, 10.1], "r²SCAN+rVV10": [-0.94, 0.57, 8.2, 9.2, 9.8], "optB88-vdW": [-0.85, 0.48, 9.1, 9.9, 10.5], "RPBE": [-0.87, 0.45, 9.5, 10.2, 10.7], "bonds_at_the_saddle": "C–O 2.15 Å", "log10_prefactor": 14.2}, {"step": "C2* → 2 C*", "times": "1/4", "rev-vdW-DF2": [0.08, 1.48, -2.5, 0.2, 2.1], "r²SCAN+rVV10": [-0.02, 1.49, -2.6, 0.1, 2.1], "optB88-vdW": [0.02, 1.42, -1.9, 0.7, 2.6], "RPBE": [0.0, 1.43, -2.0, 0.6, 2.5], "bonds_at_the_saddle": "C–C 2.25 Å", "log10_prefactor": 13.2}, {"step": "CH2* → CH* + H*", "times": "1/4", "rev-vdW-DF2": [-0.4, 0.49, 8.3, 9.0, 9.6], "r²SCAN+rVV10": [-0.51, 0.47, 8.5, 9.3, 9.8], "optB88-vdW": [-0.3, 0.57, 7.5, 8.4, 9.0], "RPBE": [-0.27, 0.56, 7.5, 8.4, 9.1], "bonds_at_the_saddle": "C–H 1.22 Å", "log10_prefactor": 13.4}, {"step": "OH* → H* + O*", "times": "1/4", "rev-vdW-DF2": [-0.29, 0.95, 4.5, 5.9, 7.0], "r²SCAN+rVV10": [-0.32, 0.99, 4.1, 5.6, 6.7], "optB88-vdW": [-0.26, 1.01, 3.9, 5.4, 6.5], "RPBE": [-0.27, 1.06, 3.2, 4.9, 6.1], "bonds_at_the_saddle": "O–H 1.39 Å", "log10_prefactor": 14.3}, {"step": "C2* + H* → CHC*", "times": "1/2", "rev-vdW-DF2": [-0.2, 0.87, 3.8, 5.4, 6.6], "r²SCAN+rVV10": [-0.09, 0.95, 2.9, 4.7, 6.0], "optB88-vdW": [-0.26, 0.87, 3.8, 5.4, 6.6], "RPBE": [-0.26, 0.87, 3.8, 5.4, 6.6], "bonds_at_the_saddle": "C–H 1.53 Å", "log10_prefactor": 13.1}, {"step": "C* + H* → CH*", "times": "1/4", "rev-vdW-DF2": [-0.05, 0.89, 3.9, 5.6, 6.7], "r²SCAN+rVV10": [0.08, 0.97, 3.1, 4.9, 6.1], "optB88-vdW": [-0.09, 0.9, 3.8, 5.5, 6.7], "RPBE": [-0.12, 0.87, 4.1, 5.7, 6.9], "bonds_at_the_saddle": "C–H 1.51 Å", "log10_prefactor": 13.4}, {"step": "CHC* + CH* → CHCHC*", "times": "1/2", "rev-vdW-DF2": [0.16, 1.56, -3.7, -0.8, 1.3], "r²SCAN+rVV10": [0.22, 1.6, -4.1, -1.1, 1.0], "optB88-vdW": [0.1, 1.53, -3.4, -0.5, 1.5], "RPBE": [0.15, 1.6, -4.1, -1.1, 1.0], "bonds_at_the_saddle": "C–C 2.07 Å", "log10_prefactor": 12.9}, {"step": "C* + O* → CO*", "times": "1/4", "rev-vdW-DF2": [-0.77, 1.3, -0.9, 1.5, 3.2], "r²SCAN+rVV10": [-0.7, 1.4, -1.9, 0.7, 2.5], "optB88-vdW": [-0.83, 1.34, -1.3, 1.1, 2.9], "RPBE": [-1.08, 1.45, -2.5, 0.2, 2.1], "bonds_at_the_saddle": "C–O 1.97 Å", "log10_prefactor": 13.0}, {"step": "CO* → CO(g)", "times": "1/4", "rev-vdW-DF2": [2.45, 2.45, -9.7, -5.3, -2.3], "r²SCAN+rVV10": [2.71, 2.71, -12.5, -7.6, -4.2], "optB88-vdW": [2.4, 2.4, -9.1, -4.8, -1.9], "RPBE": [2.14, 2.14, -6.4, -2.6, 0.1], "log10_prefactor": 16.2}]}]}, "competing_reactions": {"fastest_steps_of_each_reactant_and_ligand": {"Ir(C2H4)2(Cp)*": [{"step": "Ir(C2H4)2(Cp)* → Ir(C2H4)2* + (Cp)*", "values": "as above"}, {"step": "Ir(C2H4)2(Cp)* → Ir(C2H4)(Cp)* + C2H4*", "note": "Its top isn't a converged saddle, but is held where a learned potential's was. In DFT further bonds parted beyond its top.", "rev-vdW-DF2": [-0.57, 0.29, 9.5, 10.1, 10.5], "r²SCAN+rVV10": [-0.55, 0.26, 9.8, 10.3, 10.7], "optB88-vdW": [-0.59, 0.33, 9.1, 9.7, 10.2], "RPBE": [-0.68, 0.31, 9.3, 9.9, 10.3], "log10_prefactor": 12.6}, {"step": "Ir(C2H4)2(Cp)* → Ir(cyclo[CCHCHCHCH])(C2H4)2* + H*", "rev-vdW-DF2": [-0.74, 1.1, 0.7, 2.6, 3.9], "r²SCAN+rVV10": [-0.85, 1.07, 1.0, 2.9, 4.2], "optB88-vdW": [-0.63, 1.23, -0.7, 1.4, 3.0], "RPBE": [-0.68, 1.41, -2.7, -0.2, 1.6], "bonds_at_the_saddle": "C–H 1.42 Å", "log10_prefactor": 12.2}, {"step": "Ir(C2H4)2(Cp)* → Ir(C2H4)2Cp(g)", "rev-vdW-DF2": [4.92, 4.92, -34.6, -25.3, -18.8], "r²SCAN+rVV10": [5.62, 5.62, -42.2, -31.5, -24.1], "optB88-vdW": [4.73, 4.73, -32.7, -23.7, -17.5], "RPBE": [2.34, 2.34, -7.2, -2.7, 0.4], "log10_prefactor": 17.9}], "CH3OH*": [{"step": "CH3OH* → CH2OH* + H*", "values": "as above"}, {"step": "CH3OH* → CH3O* + H*", "rev-vdW-DF2": [-0.77, 0.55, 8.5, 9.2, 9.7], "r²SCAN+rVV10": [-0.87, 0.63, 7.7, 8.6, 9.2], "optB88-vdW": [-0.75, 0.57, 8.3, 9.1, 9.6], "RPBE": [-0.69, 0.58, 8.2, 9.0, 9.5], "bonds_at_the_saddle": "O–H 1.39 Å", "log10_prefactor": 14.1}, {"step": "CH3OH* → CH3OH(g)", "rev-vdW-DF2": [0.92, 0.92, 7.0, 8.6, 9.6], "r²SCAN+rVV10": [1.11, 1.11, 5.0, 6.8, 8.1], "optB88-vdW": [0.93, 0.93, 6.9, 8.4, 9.5], "RPBE": [0.27, 0.27, 13.0, 13.1, 13.1], "log10_prefactor": 16.6}], "C2H4*": [{"step": "C2H4* → CH2CH* + H*", "rev-vdW-DF2": [-0.37, 0.27, 10.9, 11.2, 11.5], "r²SCAN+rVV10": [-0.5, 0.19, 11.7, 11.9, 12.0], "optB88-vdW": [-0.31, 0.34, 10.1, 10.6, 10.9], "RPBE": [-0.34, 0.3, 10.6, 11.0, 11.2], "bonds_at_the_saddle": "C–H 1.53 Å", "log10_prefactor": 13.6}, {"step": "C2H4* → 2 CH2*", "rev-vdW-DF2": [-0.19, 1.06, 2.4, 4.3, 5.7], "r²SCAN+rVV10": [-0.26, 1.05, 2.5, 4.4, 5.7], "optB88-vdW": [-0.18, 1.08, 2.1, 4.1, 5.5], "RPBE": [-0.22, 1.05, 2.5, 4.4, 5.7], "bonds_at_the_saddle": "C–C 2.05 Å", "log10_prefactor": 13.6}, {"step": "C2H4* → C2H4(g)", "values": "as above"}], "(Cp)*": [{"step": "(Cp)* → cyclo[CCHCHCHCH]* + H*", "rev-vdW-DF2": [0.11, 1.16, 2.7, 4.6, 6.0], "r²SCAN+rVV10": [-0.1, 1.06, 3.8, 5.5, 6.7], "optB88-vdW": [0.25, 1.3, 1.2, 3.4, 4.9], "RPBE": [0.51, 1.56, -1.6, 1.1, 3.0], "bonds_at_the_saddle": "C–H 1.48 Å", "log10_prefactor": 14.8}]}, "the_precursor_alone": {"about": "One dose and purge of the precursor on the clean face at 400 °C, in rev-vdW-DF2's simulation.", "gases_given_off_less_taken_up_per_nm2": {"H2(g)": 5.5, "C2H4(g)": 4.1, "Ir(C2H4)2Cp(g)": -3.4, "CpH(g)": 1.3, "C2H2(g)": 0.0053}, "left_on_each_nm2": {"CHCHC*": 3.8, "CCHCHC*": 0.88, "C2*": 0.64}, "one_of_its_routes": "Ir(C2H4)2Cp(g) → Ir(s) + 5/6 CpH(g) + 1/6 CCHCHC* + 11/6 C2H4(g) + 1/6 CHCHC*", "steps": [{"step": "Ir(C2H4)2Cp(g) → Ir(C2H4)2(Cp)*", "values": "as above"}, {"step": "Ir(C2H4)2(Cp)* → Ir(C2H4)2* + (Cp)*", "values": "as above"}, {"step": "Ir(C2H4)2* → Ir(C2H4)* + C2H4*", "values": "as above"}, {"step": "(Cp)* → cyclo[CCHCHCHCH]* + H*", "times": "1/6", "values": "as above"}, {"step": "cyclo[CCHCHCHCH]* → CHCHCHCHC*", "times": "1/6", "rev-vdW-DF2": [-0.24, 1.07, 1.9, 3.9, 5.2], "r²SCAN+rVV10": [-0.19, 1.06, 2.0, 4.0, 5.3], "optB88-vdW": [-0.29, 1.13, 1.3, 3.3, 4.8], "RPBE": [-0.46, 1.06, 2.0, 4.0, 5.3], "bonds_at_the_saddle": "C–C 2.01 Å", "log10_prefactor": 13.3}, {"step": "CHCHCHCHC* → CCHCHCHC* + H*", "times": "1/6", "rev-vdW-DF2": [-0.28, 0.38, 10.7, 11.3, 11.7], "r²SCAN+rVV10": [-0.33, 0.32, 11.4, 11.9, 12.2], "optB88-vdW": [-0.19, 0.41, 10.4, 11.0, 11.4], "RPBE": [-0.08, 0.38, 10.7, 11.3, 11.7], "bonds_at_the_saddle": "C–H 1.38 Å", "log10_prefactor": 14.6}, {"step": "CCHCHCHC* → CCHCHCC* + H*", "times": "1/6", "rev-vdW-DF2": [-0.01, 0.83, 5.9, 7.2, 8.1], "r²SCAN+rVV10": [-0.2, 0.75, 6.8, 7.9, 8.8], "optB88-vdW": [0.1, 0.96, 4.5, 6.0, 7.1], "RPBE": [-0.12, 0.91, 5.0, 6.5, 7.5], "bonds_at_the_saddle": "C–H 1.61 Å", "log10_prefactor": 14.5}, {"step": "CCHCHCC* → CCHCHC* + C*", "times": "1/6", "rev-vdW-DF2": [-0.04, 1.28, 0.4, 2.7, 4.4], "r²SCAN+rVV10": [-0.12, 1.35, -0.3, 2.1, 3.8], "optB88-vdW": [-0.05, 1.14, 1.9, 4.0, 5.4], "RPBE": [-0.05, 1.12, 2.1, 4.1, 5.5], "bonds_at_the_saddle": "C–C 2.39 Å", "log10_prefactor": 14.0}, {"step": "Ir(C2H4)* → Ir* + C2H4*", "values": "as above"}, {"step": "C2H4* → CH2CH* + H*", "times": "1/6", "values": "as above"}, {"step": "C2H4* → C2H4(g)", "times": "11/6", "values": "as above"}, {"step": "CH2CH* → CH2C* + H*", "times": "1/6", "rev-vdW-DF2": [-0.17, 0.55, 8.1, 9.0, 9.5], "r²SCAN+rVV10": [-0.26, 0.52, 8.4, 9.2, 9.8], "optB88-vdW": [-0.08, 0.65, 7.1, 8.1, 8.8], "RPBE": [-0.07, 0.7, 6.5, 7.6, 8.4], "bonds_at_the_saddle": "C–H 1.36 Å", "log10_prefactor": 13.8}, {"step": "CH2C* → CHC* + H*", "times": "1/6", "rev-vdW-DF2": [-0.62, 0.27, 11.4, 11.6, 11.8], "r²SCAN+rVV10": [-0.75, 0.2, 12.0, 12.2, 12.3], "optB88-vdW": [-0.48, 0.4, 9.9, 10.4, 10.8], "RPBE": [-0.38, 0.5, 8.9, 9.6, 10.1], "bonds_at_the_saddle": "C–H 1.44 Å", "log10_prefactor": 14.0}, {"step": "(Cp)* + H* → CpH*", "times": "5/6", "values": "as above"}, {"step": "CpH* → CpH(g)", "times": "5/6", "values": "as above"}, {"step": "C* + H* → CH*", "times": "1/6", "values": "as above"}, {"step": "CHC* + CH* → CHCHC*", "times": "1/6", "values": "as above"}, {"step": "Ir* → Ir(s)", "values": "as above"}]}, "by_thermodynamics": {"about": "Each reactant's most favourable overall reaction by itself or with the film, whatever its rate, among the calculated solids and this network's gases, by rev-vdW-DF2's free energy at 300 °C.", "Ir(C2H4)2Cp": {"reaction": "Ir(C2H4)2Cp(g) → Ir(s) + 23/4 C(s) + 13/4 CH4(g)", "agreement": "The functionals agree on the sign at 300 °C, where they differ by up to 0.94 eV, or 14% of its mean size."}, "CH3OH": {"reaction": "CH3OH(g) → 1/4 CO2(g) + 3/4 CH4(g) + 1/2 H2O(g)", "agreement": "The functionals agree on the sign at 300 °C, where they differ by up to 0.11 eV, or 10% of its mean size."}}, "decomposition_in_the_gas": {"method": "Single points in Gaussian bases in our DFT code, on PBE0-D3(BJ) structures, for the single steps that a search with the learned potential OrbMol-v2 found likeliest. Saddles have transition-state theory's rates, and bonds that break without one a ceiling, from rejoining at every collision. The rates are for 10 Pa of the vapour in 100 Pa of N2, and are forward ones alone, so less is lost where the products rejoin. Surfaces, chains and routes of several steps aren't counted, and can be far faster. Against 5 measured rates of silanes' and aluminium alkyls' eliminations at high pressure, the rates were off by a mean factor of 18.1 in ωB97M-V, 19.8 in PBE0-D3(BJ) and 86.0 in r²SCAN-D4. As free-energy barriers, in ωB97M-V, 8 differences between them of over 0.2 eV (0.68 on average) were 29% off, and 100% had the right sign. So ωB97M-V missed our pass mark (tenfold, with differences under 50% off and 85% right in sign). No transition metal's rate was checked, nor the slowing at low pressure. These rates aren't in the simulation.", "Ir(C2H4)2Cp": {"fastest_at_400_°C": "Ir(C2H4)2Cp → Ir(C2H4)Cp + C2H4", "log10 of a ceiling on the calculated channels' forward rate per second at 200, 300 and 400 °C": {"ωB97M-V": [-3.6, 0.2, 2.9], "PBE0-D3(BJ)": [-4.6, -0.6, 2.2], "r²SCAN-D4": [-4.5, -0.5, 2.4], "ωB97M(2)": [-5.3, -1.1, 1.8], "CCSD(T)": [-4.0, -0.1, 2.7]}}, "CH3OH": {"fastest_at_400_°C": "CH3OH → CH3 + OH", "log10 of a ceiling on the calculated channels' forward rate per second at 200, 300 and 400 °C": {"ωB97M-V": [-27.2, -20.1, -15.0], "PBE0-D3(BJ)": [-26.3, -19.3, -14.4], "r²SCAN-D4": [-24.5, -17.9, -13.2], "ωB97M(2)": [-27.5, -20.3, -15.2], "CCSD(T)": [-26.8, -19.7, -14.8]}}}}, "simulated_growth": {"about": "Simulated every 25 °C. Growth is the metal's atoms a nm² in the last cycle, and counts from 0.15. It's unlimited, as in chemical vapour deposition, if it's over 30 or if a dose of the precursor by itself still deposits over a quarter as much after 200 to 1,900 s of it, on the shared steps, which lack any traps or routes that this cycle's add. That deposit may then still be changing, by tenfold or more. What one reactant deposits otherwise is named at about that share, and etching is a net loss of the metal. Such rates assume an endless supply of gas. Self-limited growth needn't be saturated, since the cycle may clear the residues that stop a reactant by itself. A window is where growth is self-limited, the metal's share of the deposit is within 9 at.% of the film's, the precursor doesn't go on depositing with its residues, and no foreign solid is named. One is named only if it's favoured at the end of every dose (in unlimited growth, of the precursor's), among the elements and the incomplete set of compounds, nearly all binary, that were calculated. The face also has to hold over one atom a nm² of each of its foreign elements, even if only in whole ligands, so a solid may be favoured within a window too. Of several, the one that gains most for each of its atoms is named, though another may be more stable. All four functionals put every checked deposition from a halide, a carbonyl or RuO4 too far uphill, by about half of its enthalpy's mean size, so a lack of growth, or etching, may be false even where they agree.", "doubt": "In the model all sites are alike, and each fragment and top has the best place that was found, so on this face every site can act as the step's edge, and the terraces have no paths of their own. As the precursor lands, a ligand already lets go of much of its hold on the metal, so its binding includes that, and its first barriers aren't those of the whole molecule. Whether a search finds such a form is partly chance, and can make similar precursors' binding differ by over 2 eV. The precursor's carbon has no sink in the model's main runs, so any that stays shuts the face, and limits the growth by assumption. A lack of deposition by the precursor alone, or a window's upper end, is therefore no sign that it's stable. In the other limit, if its carbon can also become graphite with no barrier, which may be too easy, the precursor alone first goes on depositing at 400 °C in rev-vdW-DF2. Only bare C atoms and chains become graphite, so any other fragments can jam the face, and delay that by over 100 K.", "rev-vdW-DF2": {"outcomes": {"50 to 650 °C": "no growth of Ir, with solid C favoured"}, "°C": [100, 150, 200, 250, 300, 350, 400], "Ir in a cycle": [0, 0, 0, 0, 0, 0, 0], "Ir from the precursor alone, with no sink for its carbon": [0, 0, 0, 0, 0, 0, 0], "Ir from the precursor alone, if its residues can form solids, and its carbon graphite, with no barrier": [0, 0.0063, 0.024, 0, 0, 0, 7.9], "earlier_cycles_that_did_grow_where_the_last_doesn't,_if_ten_or_more": {"50 °C": 11, "75 °C": 25}, "C left in broken ligands by its first dose": [12, 16, 15, 16, 16, 16, 16], "at_400_°C_where_the_cycles_give_no_growth": {"left_on_each_nm2": {"CHCHC*": 4.1, "CCHCHC*": 0.74, "C2*": 0.48}, "most_limiting_step": "C2H2* → C2H2(g), in the dose and purge of CH3OH. Its barrier on the bare face is 3.42 eV. Made ten times faster both ways, it raises the growth a few cycles later from 0.0012 to 0.008, the most of 27 tried that pile up no residue. Over the last 20 of 200 more cycles the mean growth is 0.0079 with that haste, and 0.0012 without."}}, "r²SCAN+rVV10": {"outcomes": {"50 to 575 °C": "no growth of Ir, with solid C favoured", "600 to 650 °C": "self-limited growth, with solid C favoured"}, "°C": [100, 150, 200, 250, 300, 350, 400], "Ir in a cycle": [0, 0, 0, 0, 0, 0, 0], "Ir from the precursor alone, with no sink for its carbon": [0, 0, 0, 0, 0, 0, 0], "Ir from the precursor alone, if its residues can form solids, and its carbon graphite, with no barrier": [0, 0, 0.016, 0, 0, 0, 7.0], "still_changing_in_the_last_cycle": "50 °C", "earlier_cycles_that_did_grow_where_the_last_doesn't,_if_ten_or_more": {"50 °C": 13, "75 °C": 12}, "C left in broken ligands by its first dose": [12, 16, 16, 16, 17, 17, 17], "at_400_°C_where_the_cycles_give_no_growth": {"left_on_each_nm2": {"CHCHC*": 5.5, "CCHCHC*": 0.065}, "most_limiting_step": "CH3OH* → CH2OH* + H*, in the dose and purge of CH3OH. Its barrier on the bare face is 0.39 eV. Made ten times faster both ways, it raises the growth a few cycles later from 0.00032 to 0.0026, the most of 28 tried that pile up no residue. Over the last 20 of 200 more cycles the mean growth is 0.0029 with that haste, and 0.00032 without."}}, "optB88-vdW": {"outcomes": {"50 to 575 °C": "no growth of Ir, with solid C favoured", "600 to 650 °C": "self-limited growth, with solid C favoured"}, "°C": [100, 150, 200, 250, 300, 350, 400], "Ir in a cycle": [0, 0, 0, 0, 0, 0, 0.0082], "Ir from the precursor alone, with no sink for its carbon": [0.007, 0.011, 0, 0, 0, 0, 0], "Ir from the precursor alone, if its residues can form solids, and its carbon graphite, with no barrier": [0.01, 0, 0.011, 0.014, 0, 0, 14], "earlier_cycles_that_did_grow_where_the_last_doesn't,_if_ten_or_more": {"50 °C": 10}, "C left in broken ligands by its first dose": [9.2, 14, 15, 16, 16, 16, 16], "at_400_°C_where_the_cycles_give_no_growth": {"left_on_each_nm2": {"CHCHC*": 4.1, "CCHCHC*": 0.76, "C2*": 0.43}, "most_limiting_step": "C2H2* → C2H2(g), in the dose and purge of CH3OH. Its barrier on the bare face is 3.21 eV. Made ten times faster both ways, it raises the growth a few cycles later from 0.0082 to 0.038, the most of 26 tried that pile up no residue. Over the last 20 of 200 more cycles the mean growth is 0.037 with that haste, and 0.0082 without."}}, "RPBE": {"outcomes": {"50 to 650 °C": "no growth of Ir, with solid C favoured"}, "°C": [100, 150, 200, 250, 300, 350, 400], "Ir in a cycle": [0, 0.0069, 0, 0, 0, 0, 0], "Ir from the precursor alone, with no sink for its carbon": [0, 0.025, 0, 0, 0, 0, 0], "Ir from the precursor alone, if its residues can form solids, and its carbon graphite, with no barrier": [0, 0.025, 0.01, 0.015, 0, 19, 16], "still_changing_in_the_last_cycle": "50 and 150 °C", "earlier_cycles_that_did_grow_where_the_last_doesn't,_if_ten_or_more": {"150 °C": 18, "175 °C": 11}, "C left in broken ligands by its first dose": [2.1, 4.4, 7.9, 14, 14, 14, 14], "at_400_°C_where_the_cycles_give_no_growth": {"left_on_each_nm2": {"C2*": 5.5}, "most_limiting_step": "CH3OH* → CH2OH* + H*, in the dose and purge of CH3OH. Its barrier on the bare face is 0.56 eV. Made ten times faster both ways, it raises the growth a few cycles later from 0.00011 to 0.00028, the most of 24 tried that pile up no residue. Over the last 20 of 200 more cycles the mean growth is 0.00048 with that haste, and 0.00013 without."}}, "rev-vdW-DF2, if every adsorbate crowds every other": {"50 to 650 °C": "no growth of Ir, with solid C favoured"}}, "one_simulated_cycle": {"about": "Cycle 87 of rev-vdW-DF2's simulation at 400 °C, on each nm². Only the largest amounts are given.", "doses": [{"dose": "Ir(C2H4)2Cp", "gases_given_off_less_taken_up": {"H2(g)": 0.0093}, "left_after_its_purge": {"CHCHC*": 4.1, "CCHCHC*": 0.76, "C2*": 0.48}}, {"dose": "CH3OH", "gases_given_off_less_taken_up": {"H2(g)": 0.034, "CH3OH(g)": -0.028, "CO(g)": 0.015, "HCHO(g)": 0.013}, "left_after_its_purge": {"CHCHC*": 4.1, "CCHCHC*": 0.74, "C2*": 0.48}}]}, "simulated_window_up_to_400_°C": {"rev-vdW-DF2": "none", "r²SCAN+rVV10": "none", "optB88-vdW": "none", "RPBE": "none", "agreement": "No functional has one.", "rev-vdW-DF2, if every adsorbate crowds every other": "none"}}